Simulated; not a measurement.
{"what": "the O 1s and Ga 2p XPS lines at a defect", "defect": "a dangling bond on N, backed by three Ga", "passivant": "O in place of the N", "place": "1.2 Å into the GaN from interface 2, the N face, (000-1), of GaN under Al₂O₃", "stack": "Al₂O₃ on GaN(0001)", "series": ["XPS lines: O in place of the N on the dangling bonds in a stack of Al₂O₃ on GaN(0001)", "XPS lines: O in place of the X (X is the site's own atom), at the dangling bond that H166 leaves in a stack of Al₂O₃ on Al₀.₂₅Ga₀.₇₅N(0001), and in stacks of the same bonding, by the channel's share of Al"], "model": "The clean cell has 285 atoms and is 11.5 × 11.5 Å in the plane. It repeats 13 Å of GaN and 11 Å of amorphous Al₂O₃, with no vacuum. The cell is a periodic stack of 13 Å of GaN(0001), at its own r²SCAN lattice in the plane, and 11 Å of amorphous Al₂O₃, of about 3.2 g/cm³. The channel's two faces have 14 Ga–O, 12 N–Al, 3 N–H and 1 Ga–H bonds. The film has just enough oxygen to close every shell. The learned potentials NEP89 and PET-MAD melted the film and cooled it over about 110 ps, with restraints that kept the faces' chosen bonds, the layers and a small dipole, and hindered its crystallising. It was chosen from several such quenches for a clean gap and a weak field in the channel, in r²SCAN. r²SCAN made and undid 24 defects in it, to let it settle, and relaxed its atoms and its period. A real interface has many local structures, and this is only one model. The disorder of so small a cell leaves a built-in field of about 0.9 V/nm in the film, in HSE06, which shifts its levels with depth. The Al₂O₃ has partly ordered, following the crystal, with its O in five planes, so it is no true glass, though its band edges are taken as the glass's.", "method": "XPS binding energies by ΔSCF in VASP 6.6.1, with plane waves to 420 eV and PAW potentials, in the screened hybrid HSE06, the meta-GGA r²SCAN and the GGA PBEsol, each self-consistent. A binding energy is the total energy with one core electron taken from one atom, less the ground state's, with the atoms held. The valence electrons relax about the hole. The hole is spherical and has no spin, and the other core electrons are frozen, so there are no multiplets, spin–orbit splittings, satellites or widths. The structures were relaxed beforehand in our DFT code's HSE06. The runs have the one k-point (¼, ¼, ¼). The electron leaves the cell, and the hole's periodic images are removed by this study's own solution of Komsa and Pasquarello's model, with the layers' calculated optical permittivities. That leaves a lone hole at its nearest interface, with the thick layer on each side going on for ever, and with any layer of under 8.5 Å between them as it is. No layer has free carriers. The defect has the lowest form that a search found near its site, from starts that were built by rule or proposed by learned potentials. It's named as it was built, and its bonds show what it became. Only a few of the added and near atoms have a hole. Most near ones were picked for a bond to an added atom or for the largest change of their potential in our DFT code, so they aren't typical. Each charge has the spin that a search for lower electronic states found in our DFT code, and keeps it with the hole. Of the charges that stayed at the defect, those given are up to three that HSE06 has lowest as the Fermi level crosses the gap of GaN, with the one at its top, and the neutral one of a bare O vacancy. None under −4 was tried, and those over +4 only for some impurities and added protons. The defect's own images are removed by that model too, with static permittivities, and its cell is lined up with the clean stack at the far atoms. The PAW files are Al_GW, Ga_d, H, N and O. VASP's warning from BRMIX comes once, as a charged cell's run starts from neutral atoms' densities, and is harmless there. Where mixing didn't settle, a run went on by direct minimisation, and any error from FEXCP is that first try's.", "known_errors": "Against measurements, this study's HSE06 values (r²SCAN's at metals) were off on average by 0.32 eV (28.4%) in 55 shifts of atoms at interfaces or defects (with the right sign in 50 of the 51 of 0.3 eV or more), 0.33 eV (12.1%) in 16 shifts between layers (with the right sign in 16 of the 16 of 0.3 eV or more) and 0.42 eV (42% of a typical shift of 1 eV) in 38 lines counted from another element's or from a metal's Fermi level. Our marks are 25% with nine right signs in ten for each of the first two groups, and 0.5 eV for the third. By those, the first misses. Without GeO₂'s values, whose miss led us to change Ge's PAW file, the first group was 0.29 eV (26.6%) off, and the first misses. 49 more measured values have no calculated one. A measured peak's assignment to a bonding is itself often inferred, and some were measured on another shell, as Ga's and Ge's 3d. Of the shifts in the first two groups, O's 12 were 0.50 eV (32.1%) off; Ga's 6 were 0.39 eV (55%) off, too small. As a test of the frozen core, HSE06's shifts between gas molecules were set against all-electron ΔSCF in PySCF: O 1s was, on average over 15 shifts, 0.02 eV (1%) off; Ga 2p was, on average over 2 shifts, 0.08 eV (5%) too large. In r²SCAN, a cell of twice the area moved six shifts in three clean stacks by up to 0.04 eV (4% of a shift of 1 eV), and a 4 × 4 mesh of k-points by up to 0.01. A shift between two layers includes this model's interface dipole. Its error can only be judged from the band offsets, which have the functional's own error too. In our DFT code's HSE06 its barrier for holes from GaN into amorphous Al₂O₃, at its (0001) face, is 0.65 eV (60%) under the median of 5 laboratories' measurements, which span 1.4 eV. In our DFT code's HSE06 its barrier for holes from GaN into amorphous Al₂O₃, at its (000-1) face, is 0.56 eV (28%) under one laboratory's measurement. Over this study's defects the size checks average 0.02, 0.03 and 0.07 eV at charges 0, ±1 and ±2 (about 9, 3 and 6% of the initial-state changes), though far-reaching forms have none. At ±3 and ±4, where few have one, the correction for the defect's images averages 0.4 eV (25%). No higher charge has one, so those are the least sure. ", "conventions": "A shift is positive where the binding energy is higher, and counts from a layer's mean line in the clean stack: O 1s from that of the amorphous Al₂O₃ and Ga 2p from that of the GaN. A mean line is that of the layer's regular inner atoms, with their mean initial state and the mean screening of up to three of them. A shift's initial-state part is that of the core's Kohn–Sham level in the ground state, and its final-state part is the rest, which comes from how the hole is screened. Each binding energy is calculated as a difference from the same line in a gas, and put on an absolute scale by the measured O 1s at 539.9 eV in H₂O (as given in Huang, J. Chem. Theory Comput., 20, 7990, 2024). A shift uses no measured value. The valence edge of GaN is its bulk's, at the layer's middle in the clean stack, in each functional's own bands, and a crystal's includes spin–orbit coupling. Its distance from this cell's last filled level is our DFT code's, with r²SCAN's for PBEsol. A measurement from the Fermi level is higher by that level's height over the edge. An IAO charge is an atom's charge in our DFT code's intrinsic atomic orbitals, in HSE06, without the hole. Atoms keep their numbers in the clean stack. A depth counts from the plane that divides two layers, which an interface's own atoms can lie on either side of. Interface 1 is the Ga face, (0001), of GaN under Al₂O₃. Interface 2 is the N face, (000-1), of GaN under Al₂O₃. Added atoms follow the last. A change is an atom's binding energy with the defect, less its own in the clean stack. Places in Å count from the defect's centre, with z across the layers.", "mean_lines_of_the_clean_stack": [{"line": "Ga 2p", "layer": "GaN", "inner_atoms": 45, "of_which_a_hole_counts_in_the_mean": 1, "shift_eV": "the zero", "Ga 2p binding energy from the valence edge of GaN, less that of gaseous GaCl₃ from the vacuum, eV": {"HSE06": -11.11, "r²SCAN": -10.53, "PBEsol": -10.21}, "standard_deviation_of_their_initial_state_shifts_in_PBEsol_eV": 0.05, "slope_of_the_layer's_initial_state_shifts_along_z_in_PBEsol_eV_per_nm": -0.08, "part of the line that is screening by the other layers, in the continuum model, eV": 0.04}, {"line": "O 1s", "layer": "amorphous Al₂O₃", "inner_atoms": 40, "of_which_a_hole_counts_in_the_mean": 3, "shift_eV": "the zero", "O 1s binding energy from the valence edge of GaN, eV": {"HSE06": 529.45, "r²SCAN": 530.07, "PBEsol": 530.33}, "standard_deviation_of_their_initial_state_shifts_in_PBEsol_eV": 0.4, "slope_of_the_layer's_initial_state_shifts_along_z_in_PBEsol_eV_per_nm": 0.7, "part of the line that is screening by the other layers, in the continuum model, eV": -0.1}], "the_same_atoms_in_the_clean_stack": [{"atom": "Ga28", "place": "1.6 Å into the GaN from interface 2", "bonds_angstrom": {"N10": 1.935, "N13": 1.95, "N43": 1.951, "N1": 1.968}, "iao_charge": 0.86, "Ga 2p shift, eV": {"HSE06": 0.27, "r²SCAN": 0.27, "PBEsol": 0.26}, "parts_of_PBEsol's_shift_eV": {"initial_state": 0.16, "final_state": 0.1}}, {"atom": "O210", "place": "1.4 Å into the amorphous Al₂O₃ from interface 2", "bonds_angstrom": {"Al259": 1.783, "Al244": 1.819, "Al179": 1.858}, "bond_angles_degrees": [110, 118, 127], "iao_charge": -0.88, "O 1s shift, eV": {"HSE06": 0.73, "r²SCAN": 0.71, "PBEsol": 0.65}, "parts_of_PBEsol's_shift_eV": {"initial_state": 0.85, "final_state": -0.2}}], "with_the_defect": [{"charge": "0", "net_spin_moment_mu_B": 0, "Fermi levels at which our DFT code's HSE06 has it lowest of the charges that stayed at the defect, in eV over the valence edge of GaN where that layer comes nearest, in a gap of 3.21 eV": [0.0, 3.21], "place": "1.2 Å into the GaN from interface 2", "new_bonds_angstrom": {"Ga16–O286": 1.91, "Ga17–O286": 1.92, "Ga28–O286": 1.92}, "atoms_with_a_hole": [{"atom": "O286", "which": "added", "place": "1.2 Å into the GaN from interface 2", "bonds_angstrom": {"Ga16": 1.915, "Ga17": 1.916, "Ga28": 1.925}, "bond_angles_degrees": [114, 116, 116], "iao_charge": -0.74, "O 1s shift, eV": {"HSE06": -0.27, "r²SCAN": -0.32, "PBEsol": -0.29}, "parts_of_PBEsol's_shift_eV": {"initial_state": 0.89, "final_state": -1.18}}, {"atom": "Ga28", "which": "bonded to the added O", "place": "1.6 Å into the GaN from interface 2", "bonds_angstrom": {"O286": 1.925, "N10": 1.928, "N13": 1.944, "N43": 1.949}, "iao_charge": 0.92, "Ga 2p shift, eV": {"HSE06": 0.46, "r²SCAN": 0.43, "PBEsol": 0.42}, "parts_of_PBEsol's_shift_eV": {"initial_state": 0.22, "final_state": 0.2}, "change_eV": {"HSE06": 0.18, "r²SCAN": 0.17, "PBEsol": 0.16}, "parts_of_PBEsol's_change_eV": {"initial_state": 0.06, "final_state": 0.1}}, {"atom": "O210", "which": "3.5 Å from the defect's centre", "place": "1.4 Å into the amorphous Al₂O₃ from interface 2", "bonds_angstrom": {"Al259": 1.777, "Al244": 1.813, "Al179": 1.847}, "bond_angles_degrees": [110, 118, 127], "iao_charge": -0.88, "O 1s shift, eV": {"HSE06": 0.68, "r²SCAN": 0.66, "PBEsol": 0.6}, "parts_of_PBEsol's_shift_eV": {"initial_state": 0.75, "final_state": -0.15}, "change_eV": {"HSE06": -0.05, "r²SCAN": -0.05, "PBEsol": -0.05}, "parts_of_PBEsol's_change_eV": {"initial_state": -0.1, "final_state": 0.05}}], "near_atoms_angstrom": {"O286": [0.0, 0.0, 0.0], "Ga16": [-0.41, -1.81, 0.47], "Ga17": [1.81, 0.5, 0.37], "Ga28": [-1.33, 1.32, 0.44], "N32": [1.78, 0.52, 2.34], "Ga46": [0.02, 0.01, 3.01], "N43": [-1.31, 1.29, 2.39], "N31": [-0.42, -1.79, 2.41], "N15": [-2.21, -2.25, -0.06], "N10": [-3.05, 0.76, -0.23], "N3": [2.17, 2.31, -0.26], "N2": [3.07, -0.8, -0.37], "N5": [0.9, -3.05, -0.3], "N13": [-0.85, 3.08, -0.22], "O210": [-2.18, -0.68, -2.62], "O190": [0.53, 2.33, -2.72], "O254": [1.58, -1.61, -2.9]}, "PBEsol's initial-state changes of the near atoms' lines, with no hole, eV": {"Ga16 2p": 0.05, "Ga17 2p": 0.06, "Ga28 2p": 0.06, "N32 1s": -0.02, "Ga46 2p": -0.01, "N43 1s": -0.02, "N31 1s": -0.02, "N15 1s": 0.08, "N10 1s": 0.08, "N3 1s": 0.09, "N2 1s": 0.09, "N5 1s": 0.08, "N13 1s": 0.09, "O210 1s": -0.1, "O190 1s": -0.08, "O254 1s": -0.08}}], "agreement_of_the_functionals_on_the_changes": {"margin": 0.1, "all methods": {"on_each_atom's_sign": {"agree": 1, "disagree": 0, "too_close_to_tell": 1}, "on_each_pair's_order": {"agree": 1, "disagree": 0}}, "r²SCAN against HSE06": {"on_each_atom's_sign": {"agree": 1, "disagree": 0, "too_close_to_tell": 1}, "on_each_pair's_order": {"agree": 1, "disagree": 0}, "mean_difference": -0.005, "mean_absolute_difference_as_percent_of_the_mean_size": 4.3, "mean_absolute_difference_in_changes_between_atoms_as_percent_of_their_mean_size": 4.3}, "PBEsol against HSE06": {"on_each_atom's_sign": {"agree": 1, "disagree": 0, "too_close_to_tell": 1}, "on_each_pair's_order": {"agree": 1, "disagree": 0}, "mean_difference": -0.01, "mean_absolute_difference_as_percent_of_the_mean_size": 8.7, "mean_absolute_difference_in_changes_between_atoms_as_percent_of_their_mean_size": 8.7}}, "median minutes for one hole on 32 CPUs, with each functional starting from the last one's orbitals": {"PBEsol": 5.9, "r²SCAN": 5.7, "HSE06": 45.3}, "run_times": ["single points of the ground state in VASP, in PBEsol, then r²SCAN, then HSE06, 2 runs (284 to 285 atoms): 3,432 to 4,113 s each on 32 vCPUs (AMD EPYC).", "single points with a core hole in VASP, in PBEsol, then r²SCAN, then HSE06, 9 runs (284 to 285 atoms): 2,923 to 4,738 s each on 32 vCPUs (AMD EPYC, Intel Xeon)."]}